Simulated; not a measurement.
{"formula": "K2ScF5", "space_group": "C2/m", "property": "electric field gradients and quadrupole couplings", "method": {"name": "r²SCAN", "program": "dft", "known_error": "In our tests on 74 crystals, 83 quadrupole couplings of various elements lay typically 10% from the measured ones, and within 25% four times in five, though small ones can be far off."}, "notes": ["The gradients are for atoms at rest. Vzz is the tensor's principal value of largest size. A coupling is the size of eQVzz/h, for the isotope's tabulated quadrupole moment Q (Stone, IAEA, INDC(NDS)-0833, 2021). A site's number counts its element's sites in the structure's order.", "The remaining notes are on the crystal's structure and ground state.", "The gap of a halide in r²SCAN is typically 25 to 35% too narrow, by our tests."], "caution": "Some of these results are doubtful; see the notes after them.", "structure": {"cell": {"a": 13.201, "b": 5.881, "c": 7.407, "beta": 119}, "sites": [["K", "4i", 0.0246, 0, 0.7516], ["K", "4i", 0.334, 0, 0.7332], ["Sc", "4i", 0.3146, 0, 0.2274], ["F", "4e", 0.25, 0.25, 0], ["F", "4i", 0.1523, 0, 0.186], ["F", "4i", 0.4477, 0, 0.1712], ["F", "8j", 0.1351, 0.2535, 0.5674]], "relaxed_in": "r²SCAN", "starting_structure": "a guess, made by putting other elements into another crystal's structure, and relaxing or resizing it with learned potentials"}, "values": {"sites": {"K1": {"Vzz_1e21_V_per_m2": -0.95, "asymmetry": 0.68, "isotope": "39K", "quadrupole_coupling_size_MHz": 1.39, "highest_NQR_line_MHz": 0.748}, "K2": {"Vzz_1e21_V_per_m2": -1.66, "asymmetry": 0.13, "isotope": "39K", "quadrupole_coupling_size_MHz": 2.41, "highest_NQR_line_MHz": 1.21}, "Sc": {"Vzz_1e21_V_per_m2": -1.41, "asymmetry": 0.92, "Vzz_axis": "towards a neighbouring F", "isotope": "45Sc", "quadrupole_coupling_size_MHz": 7.52, "highest_NQR_line_MHz": 1.46}, "F1": {"Vzz_1e21_V_per_m2": 4.53, "asymmetry": 0.58}, "F2": {"Vzz_1e21_V_per_m2": 2.22, "asymmetry": 0.29}, "F3": {"Vzz_1e21_V_per_m2": 2.16, "asymmetry": 0.67}, "F4": {"Vzz_1e21_V_per_m2": 1.76, "asymmetry": 0.76}}}, "ground_state": {"method": "r²SCAN", "program": "dft", "energy_above_hull_meV_per_atom": 0, "magnetic_order": "none"}, "notes_on_the_results": {"notes": ["Where the asymmetry is near 1, Vzz's sign and axis say little."]}, "run_times": {"this_property": ["r²SCAN single point with electric field gradients (16 atoms, 180 k-points): 7 s on 16 vCPUs (Intel Xeon)."]}}